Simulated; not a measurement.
{"formula": "In2Nb3F9", "space_group": "C2/m", "property": "band gap", "method": {"name": "HSE06, without phonons or spin–orbit coupling, but for the values that name the coupling", "program": "dft", "known_error": "We have no test on such crystals, and in our tests on other compounds of early transition metals HSE06 was usually wider than the measured gap, mostly an edge of absorption, by 0.4 to 1.0 eV."}, "notes": ["Coordinates of k are in the reciprocal axes of the conventional cell."], "caution": "The crystal's structure or ground state is in some doubt; see the notes after the results.", "values": {"band_gap_eV": 2.04, "gap_type": "indirect, but nearly direct", "valence_top_at": "Γ", "conduction_bottom_at": "zone-boundary point k = (0, 1, 0)", "least_direct_gap_eV": 2.06, "least_direct_gap_at": "zone-boundary point k = (0, 1, 0)", "band_gap_with_spin_orbit_eV": 2.01}, "structure": {"cell": {"a": 10.106, "b": 13.072, "c": 7.924, "beta": 110.01}, "sites": [["In", "8j", 0.1104, 0.1439, 0.3646], ["Nb", "4i", 0.3906, 0, 0.1615], ["Nb", "8j", 0.1221, 0.3956, 0.1452], ["F", "4g", 0, 0.2743, 0], ["F", "4i", 0.2661, 0, 0.3287], ["F", "4i", 0.2342, 0, 0.6859], ["F", "8j", -0.0118, 0.3856, 0.6751], ["F", "8j", 0.2514, 0.1127, 1.015], ["F", "8j", 0.2494, 0.2845, 0.3301]], "relaxed_in": "r²SCAN", "starting_structure": "a calculated one from the Alexandria database"}, "ground_state": {"method": "r²SCAN", "program": "dft", "energy_above_hull_meV_per_atom": 53, "band_gap_eV": 1.55, "magnetic_order": "none"}, "notes_on_the_results": {"notes": ["The gap with spin–orbit coupling is HSE06's, less the 0.03 eV that the coupling takes from the gap in r²SCAN on this structure.", "The remaining notes are on the crystal's structure and ground state.", "The crystal's relaxation moved far from the starting structure."]}, "run_times": {"this_property": ["HSE06 single point with band energies (28 atoms, 3×3×3 k-mesh, bands at 5 k-points): 36 s on 16 vCPUs (AMD EPYC).", "r²SCAN+SOC single point with band energies (28 atoms, 3×3×3 k-mesh, with a search for the band edges over many further k-points): 21 s on 16 vCPUs (AMD EPYC).", "Together these used 15 vCPU-minutes.", "Of these, the runs added for a study of the band edges with spin–orbit coupling (methods run: r²SCAN+SOC) used 5.6 vCPU-minutes.", "A calculation may also rest on runs that weren't added for it."]}}